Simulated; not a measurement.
{"formula": "RbNa2PS4", "space_group": "P-42_1c", "property": "effective masses", "method": {"name": "r²SCAN+rVV10 without spin–orbit coupling or phonons, as the bare bands' conductivity masses, averaged over each edge's carriers at 300 K", "program": "The DFT code and BoltzTraP2 26.3.1", "known_error": "In our tests against HSE06 with spin–orbit coupling, r²SCAN's mean masses were 8% off for the electrons of 12 semiconductors and 13% off for the holes of nine, which were mostly too light."}, "notes": ["A carrier's mass is the harmonic mean over directions.", "The distance to the next band is the least at one k-point, among the states within 0.1 eV of the edge.", "The remaining notes are on the crystal's structure and ground state.", "The gap in r²SCAN+rVV10 is typically 20 to 30% too narrow, by our tests."], "caution": "The crystal's structure or ground state is in some doubt; see the notes after the results.", "structure": {"cell": {"a": 6.859, "c": 8.002}, "sites": [["Rb", "2a", 0, 0, 0], ["Na", "4d", 0, 0.5, 0.1262], ["P", "2b", 0, 0, 0.5], ["S", "8e", 0.1436, 0.2048, 0.3587]], "relaxed_in": "r²SCAN+rVV10", "starting_structure": "a calculated one, made by putting other elements into a structure from the Materials Project or the Crystallography Open Database and relaxing it with the learned potential PET-OMat"}, "values": {"electron_mass_mₑ": 0.71, "electron_masses_by_direction_mₑ": {"in the ab plane": 0.85, "along c": 0.54}, "electron_density_of_states_mass_mₑ": 0.71, "effective_density_of_conduction_states_at_300_K_per_cm3": 1.5e+19, "conduction_bottom_at": "Γ", "distance_to_the_next_conduction_band_eV": 0.97, "hole_mass_mₑ": 2.7, "hole_masses_by_direction_mₑ": {"in the ab plane": 3.0, "along c": 2.3}, "hole_density_of_states_mass_mₑ": 3.3, "effective_density_of_valence_states_at_300_K_per_cm3": 1.5e+20, "valence_top_at": "Γ", "distance_to_the_next_valence_band_eV": 0.09}, "ground_state": {"method": "r²SCAN+rVV10", "program": "dft", "energy_above_hull_meV_per_atom": 0, "magnetic_order": "none"}, "notes_on_the_results": {"notes": ["The remaining notes are on the crystal's structure and ground state.", "The crystal's relaxation moved far from the starting structure."]}, "run_times": {"this_property": ["r²SCAN+rVV10 single point with band energies, 5 runs (16 atoms, 36 k-points): from 5 s (bands at 24 k-points) to 38 s (bands at 246 k-points) on 16 vCPUs, summing to 1.9 min.", "BoltzTraP2, band interpolation and Boltzmann transport (16 atoms, 7 bands, 375 irreducible k-points): 5 s on 4 vCPUs (AMD EPYC).", "Together these used 30 vCPU-minutes."]}}